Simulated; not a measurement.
{"material": "Fd-3m HfMo₂(110) on P4₂/mnm IrO₂(100)", "family": "joints between two conductors", "design": {"substrate": "IrO2", "film": "HfMo2", "fit": 1}, "method": "One abrupt interface between two stoichiometric slabs in vacuum, at 0 K, with the film strained to the substrate. Each crystal was relaxed beforehand in r²SCAN+rVV10 in VASP. The learned potential PET-MAD ranked its faces and endings, and with D3 chose the arrangement, and but for a ferromagnet set the film's thinning and inner displacements and each slab's far face, which DFT holds as they are. r²SCAN+rVV10 in our DFT code (PAW, 480 eV, dipole correction) relaxed up to 6 Å on each side of the interface, and the same atoms of each slab alone, for up to three pairs of endings. The values are those of the pair with the highest work of separation less what its two cuts cost in the potential.", "check_against_measurements": {"summary": "The works were compared with published values for 30 pairs. The 6 pairs of solid elements, whose values rest on estimated surface energies, were 0.27 J/m² off (root mean square), but the 24 of a metal on a carbide, nitride or boride, mostly measured as liquid drops and then raised by 28% (the median by which the solid metals' calculated surface energies exceed their liquids' measured surface tensions), were 1.3 J/m² too high on average, and their differences hardly beat predicting none (1.15 against 1.26 J/m²). The work functions of 41 faces, nearly all of elements, were 0.31 eV off, and 0.11 eV too low on average. Works between other compounds, and the distance, are unchecked. About a fifth of the library was added after this comparison: most of its magnets, ordered alloys and semimetals, every crystal of over 24 atoms, and those with Pr, Nd or a noble gas.", "properties": {"work of separation": {"bar": "missed, with an error in a change of 1.18 J/m², against a bar of 0.45 and 1.44 for predicting no change", "least_change_taken_as_resolved": "1.45 J/m²"}, "contact potential": {"bar": "missed, with an error in a change of 0.41 eV, against a bar of 0.30 and 0.82 for predicting no change", "least_change_taken_as_resolved": "0.45 eV"}}}, "warnings": ["Nothing tests whether the two crystals would react, or whether this interface could be grown. Other faces, endings or oxygen contents can give very different values."], "caution": "Some of these results are doubtful; see the notes after them.", "substrate": {"formula": "IrO2", "space_group": "P4_2/mnm", "lattice_lengths_A": [4.47, 4.47, 3.159], "face": "(100)", "cells_in_the_ending": 1, "outer_planes_before_relaxing": "O, Ir at 0.9 Å, O at 1.7 Å, O at 2.2 Å", "bare_work_function_eV": 6.18}, "film": {"formula": "HfMo2", "space_group": "Fd-3m", "lattice_lengths_A": [7.535, 7.535, 7.535], "face": "(110)", "cells_in_the_ending": 1, "outer_planes_before_relaxing": "Hf₂Mo₂, Mo₂ at 1.3 Å, Hf₂Mo₂ at 2.7 Å", "bare_work_function_eV": 4.02}, "fit": "1 cell of HfMo₂(110) on 3 of IrO₂(100), with [1-10] along [01-1], in 42.4 Å² and 84 atoms; the film is strained by +2.8% and +2.7% in the plane and −2.5% along its normal", "values": {"work_of_separation_J_per_m2": 5.67, "shortest_distance_across_A": 1.98, "contact_potential_eV": -2.16}, "standard_errors": {"work_of_separation_J_per_m2": 0.06, "contact_potential_eV": 0.08, "shortest_distance_across_A": 0.02}, "definitions": {"work_of_separation_J_per_m2": "The energy to part the interface into two relaxed slabs, with the film still strained.", "shortest_distance_across_A": "The shortest distance between an atom of the substrate and one of the film.", "contact_potential_eV": "The film's work function less the substrate's, on the bare faces that join.", "standard_errors": "Rough allowances for tied endings, a field in a slab or charge in r²SCAN's bands. They aren't statistical, and leave out the method's own error."}, "search": ["the learned potential PET-MAD, with D3's dispersion, relaxed 32 placings of 3 pairs of endings, and has a work of separation of 5.54 J/m² for this one", "IrO₂ ends, before relaxing and in one cell of its face, in O, Ir at 0.9 Å, O at 1.7 Å, O at 2.2 Å", "HfMo₂ ends, before relaxing and in one cell of its face, in Hf₂Mo₂, Mo₂ at 1.3 Å, Hf₂Mo₂ at 2.7 Å"], "other_endings": ["in the same DFT with HfMo₂ ending in Mo₂, Hf₂Mo₂ at 1.3 Å, Mo₂ at 2.7 Å, which ranks 0.12 J/m² behind: contact potential −2.32 eV and work of separation 5.56 J/m²", "in the same DFT with HfMo₂ ending in Mo, Hf₂Mo₂ at 1.3 Å, Mo₂ at 2.7 Å, which ranks 0.19 J/m² behind: contact potential −2.07 eV and work of separation 5.51 J/m²", "another pair of endings ties with the first, in this ranking or in the potential's alone, so its values could have come first"], "bonding": "shortest distance across 1.98 Å (Hf–O, the film's atom first); contacts within 1.17 times their covalent radii and 0.7 Å of both atoms' shortest: Hf–O 14.2 per nm² at 1.98–2.67 Å, Mo–O 14.2 per nm² at 2.09–2.22 Å, Mo–Ir 7.1 per nm² at 2.37–2.69 Å, Hf–Ir 4.7 per nm² at 2.58–2.69 Å", "structure": {"cell_A": [[3.159, 4.47, 0.0], [-6.318, 4.47, 0.0], [0.0, 0.0, 40.32]], "symbols": "O Ir O O Ir O O Ir O O Ir O O Ir O O Ir O O Ir O O Ir O O Ir O O Ir O O Ir O O Ir O O Ir O O Ir O O Ir O O Ir O O Ir O O Ir O Mo Mo Hf Hf Mo Mo Mo Mo Hf Hf Mo Mo Mo Mo Hf Hf Mo Mo Mo Mo Hf Hf Mo Mo Mo Mo Hf Hf Mo Mo", "substrate_atoms": 54, "positions_from_the_learned_potential_A": [[-3.16, 6.13, 7.39], [-1.58, 6.67, 8.39], [-3.16, 7.59, 9.24], [-1.58, 5.36, 9.79], [-3.16, 4.48, 10.64], [-4.74, 3.61, 11.51], [-3.16, 5.85, 12.03], [-1.58, 6.71, 12.89], [-3.16, 7.56, 13.75], [-1.58, 5.32, 14.27], [-3.16, 4.46, 15.14], [-4.74, 3.56, 15.96], [-3.16, 5.79, 16.57], [-1.59, 6.7, 17.39], [-3.14, 7.67, 18.16], [-1.64, 5.45, 19.01], [-3.16, 4.34, 19.83], [-1.05, 7.4, 20.95], [-0.0, 1.66, 7.39], [-4.74, 6.67, 8.39], [-0.0, 3.12, 9.24], [-4.74, 5.36, 9.79], [0.0, 0.01, 10.64], [1.58, 3.61, 11.51], [-0.0, 1.38, 12.03], [1.58, 2.24, 12.89], [0.0, 3.09, 13.75], [-4.74, 5.32, 14.27], [-3.16, 8.92, 15.14], [1.58, 3.56, 15.95], [0.01, 1.32, 16.58], [1.6, 2.26, 17.39], [0.0, 3.14, 18.16], [-4.61, 5.57, 19.1], [0.09, 0.15, 19.6], [1.55, 3.53, 20.64], [-0.0, 6.13, 7.39], [-1.58, 2.2, 8.39], [-3.16, 3.12, 9.24], [1.58, 5.36, 9.79], [0.0, 4.48, 10.64], [-1.58, 3.61, 11.51], [-0.0, 5.85, 12.03], [-1.58, 2.24, 12.89], [-3.16, 3.09, 13.75], [1.58, 5.32, 14.27], [-0.0, 4.46, 15.13], [-1.58, 3.57, 15.93], [-0.01, 5.79, 16.57], [-1.59, 2.27, 17.36], [-3.17, 3.18, 18.14], [1.51, 5.63, 19.01], [0.02, 4.53, 19.72], [-1.49, 3.53, 20.57], [-3.75, 3.72, 32.93], [1.03, 3.68, 32.92], [-1.37, 2.04, 31.76], [-1.36, 5.38, 31.77], [-2.95, 8.17, 31.85], [-4.53, 5.93, 31.85], [0.97, 3.72, 30.54], [-3.71, 3.68, 30.54], [-2.96, 6.5, 29.26], [0.22, 0.9, 29.26], [-1.37, 3.7, 29.22], [0.21, 5.94, 29.22], [-3.74, 3.7, 27.95], [1.0, 3.7, 27.95], [-1.38, 2.03, 26.65], [-1.37, 5.37, 26.65], [-2.95, 8.17, 26.65], [-4.53, 5.94, 26.65], [1.0, 3.69, 25.36], [-3.74, 3.7, 25.37], [-2.98, 6.48, 24.13], [0.21, 0.92, 24.04], [-1.38, 3.69, 24.07], [0.22, 5.91, 24.04], [-3.7, 3.74, 22.79], [0.95, 3.62, 22.76], [-1.48, 1.64, 21.22], [-1.47, 5.48, 21.58], [-2.89, 8.07, 21.74], [-4.64, 6.0, 21.26]], "relaxed_positions_A": [[-3.16, 6.13, 7.39], [-1.58, 6.67, 8.39], [-3.16, 7.59, 9.24], [-1.58, 5.36, 9.79], [-3.16, 4.48, 10.64], [-4.74, 3.61, 11.51], [-3.16, 5.85, 12.03], [-1.58, 6.71, 12.89], [-3.16, 7.56, 13.75], [-1.58, 5.32, 14.27], [-3.16, 4.47, 15.13], [-4.73, 3.58, 15.96], [-3.15, 5.81, 16.56], [-1.58, 6.7, 17.38], [-3.15, 7.69, 18.14], [-1.61, 5.45, 18.95], [-3.14, 4.35, 19.79], [-1.01, 7.38, 20.96], [-0.0, 1.66, 7.39], [-4.74, 6.67, 8.39], [-0.0, 3.12, 9.24], [-4.74, 5.36, 9.79], [0.0, 0.01, 10.64], [1.58, 3.61, 11.51], [-0.0, 1.38, 12.03], [1.58, 2.24, 12.89], [0.0, 3.09, 13.75], [-4.74, 5.32, 14.27], [-3.15, 8.93, 15.13], [1.57, 3.57, 15.93], [0.01, 1.32, 16.57], [1.6, 2.26, 17.37], [0.0, 3.14, 18.14], [-4.58, 5.61, 19.11], [0.12, 0.18, 19.58], [1.52, 3.48, 20.74], [-0.0, 6.13, 7.39], [-1.58, 2.2, 8.39], [-3.16, 3.12, 9.24], [1.58, 5.36, 9.79], [0.0, 4.48, 10.64], [-1.58, 3.61, 11.51], [-0.0, 5.85, 12.03], [-1.58, 2.24, 12.89], [-3.16, 3.09, 13.75], [1.58, 5.32, 14.27], [-0.0, 4.47, 15.13], [-1.58, 3.57, 15.92], [-0.01, 5.8, 16.55], [-1.58, 2.26, 17.34], [-3.15, 3.19, 18.1], [1.51, 5.66, 19.01], [0.05, 4.51, 19.72], [-1.49, 3.53, 20.59], [-3.77, 3.69, 32.99], [1.0, 3.65, 32.99], [-1.4, 2.0, 31.83], [-1.38, 5.35, 31.83], [-2.97, 8.14, 31.92], [-4.55, 5.9, 31.92], [0.95, 3.69, 30.61], [-3.74, 3.65, 30.61], [-2.98, 6.47, 29.32], [0.19, 0.87, 29.32], [-1.39, 3.67, 29.29], [0.18, 5.91, 29.29], [-3.77, 3.67, 28.02], [0.97, 3.67, 28.01], [-1.4, 2.0, 26.72], [-1.39, 5.34, 26.72], [-2.98, 8.14, 26.72], [-4.56, 5.9, 26.72], [0.98, 3.67, 25.41], [-3.78, 3.67, 25.42], [-3.0, 6.46, 24.14], [0.17, 0.88, 24.07], [-1.41, 3.67, 24.09], [0.2, 5.9, 24.1], [-3.75, 3.71, 22.84], [0.93, 3.62, 22.83], [-1.47, 1.64, 21.18], [-1.46, 5.47, 21.58], [-2.9, 8.08, 21.7], [-4.59, 5.94, 21.31]], "largest_force_eV_per_A": 0.072}, "notes_on_the_results": {"known_limit": "The crystals have begun to react or mix, which the values include, where atoms have lost at least half of their shortest bonds to their own crystal and are bonded to the other: 1 O of IrO₂ (from Ir to Hf). Where a line on other endings gives only their values, their warnings weren't printed. Such an ending may have a field, charge in its bands, next to no gap or rearranged atoms, as about half of those in a test of junctions did."}, "run_times": ["structure search with the learned potential PET-MAD and D3 (84 atoms): 281 s on 16 vCPUs (AMD EPYC).", "r²SCAN+rVV10 relaxation of a slab in our DFT code, 7 runs (30 to 84 atoms): 54 to 591 s each on 16 vCPUs (AMD EPYC, Intel Xeon).", "r²SCAN+rVV10 single point of a slab in our DFT code, 7 runs (30 to 84 atoms): 26 to 187 s each on 16 vCPUs (AMD EPYC, Intel Xeon)."]}